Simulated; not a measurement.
{"formula": "SrSnO3", "space_group": "P2_1/c", "property": "Bader charges", "method": {"name": "r²SCAN, with Bader's analysis of the density", "program": "our DFT code", "known_error": "In our tests on over 100 crystals, our DFT code's and VASP's mean charges of an element differed by 0.01 e in the median, and by about 0.3 e at most, in perchlorates, where our DFT code's match a calculation with all the electrons."}, "notes": ["A Bader charge is not an oxidation state: in a salt it's usually smaller, and in an alloy it also counts how the atoms share the space.", "Our own script averages the atoms' charges, and gives any maximum of the density on a bond between two like atoms of a non-metal or metalloid to those atoms.", "The values leave out spin–orbit coupling.", "The remaining notes are on the crystal's structure and ground state.", "The gap in r²SCAN is typically 20 to 30% too narrow, by our tests."], "structure": {"cell": {"a": 7.359, "b": 5.479, "c": 7.537, "beta": 113.3}, "sites": [["Sr", "4e", 0.1224, 0.2505, 0.1364], ["Sn", "4e", 0.4095, 0.7399, 0.3827], ["O", "4e", 0.1282, 0.6806, 0.7192], ["O", "4e", 0.3194, 0.0876, 0.9605], ["O", "4e", 0.4356, 0.5621, 0.1379]], "relaxed_in": "r²SCAN", "starting_structure": "a calculated one from the Alexandria database"}, "values": {"mean_charges_e": {"Sr": 1.61, "Sn": 2.51, "O": -1.37}, "mean_basin_volumes_Å3": {"Sr": 16.8, "Sn": 10.3, "O": 14.2}}, "ground_state": {"method": "r²SCAN", "program": "our DFT code", "energy_above_hull_meV_per_atom": 76, "magnetic_order": "none"}, "notes_on_the_results": {"notes": ["The remaining notes are on the crystal's structure and ground state.", "The crystal lies 76 meV per atom above another structure of this formula, a measured one (COD 9014162) in space group Pnma."]}, "run_times": {"this_property": ["Our DFT code, r²SCAN single point with Bader charges (20 atoms, 150 k-points): 13 s on 16 vCPUs (AMD EPYC)."]}}